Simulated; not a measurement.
{"material": "amorphous SiO₂/largely crystalline HfO₂ with an oxide layer of 75% Ge and 25% Y", "family": "dipole layers between amorphous silica and largely crystalline hafnia", "design": {"dopant": "Ge", "codopant": "Y", "share": 25}, "added_cations_1e14_per_cm2": {"Ge": 5.44, "Y": 1.81}, "method": "Learned potentials made this structure. NEP89 quenched the two films, and PET-MAD relaxed them, and then, with every mass set to 25 u, melted the middle of the stack at 5000 K, held it at 3200 K for 4.5 ps, cooled it to 1400 K in 9 ps and then to 100 K, and relaxed it. r²SCAN at 500 eV (PAW, Γ point, dipole correction) then relaxed it for up to 12 steps, towards 0.12 eV/Å. Atoms tagged 0 stayed where the potentials put them, and those tagged 2 moved as one body. The undoped stacks' and crystalline oxides' values were calculated beforehand in the DFT code, with the same PAW files. A threshold shift is the vacuum step of a blank, which is the same stack with a layer of HfO₂, less this stack's.", "check_against_measurements": "This method missed its check: for six elements, differences between mean shifts were 0.32 V off, where 0.25 was allowed and predicting no change gives 0.44. That supports a large change's direction, and not its size. The other quantities are unchecked. No measured shift was compared for Ge. Measured with Y alone, in other stacks: −0.14 V for 0.1 nm of its oxide, and −0.22 V for 0.7 nm (Zheng et al., IEEE Transactions on Electron Devices, 2022).", "limits": "There is no silicon channel, gate metal or fixed charge, and the layer was put at the interface by hand. The potentials have no explicit long-range electrostatics. PET-MAD's energies favour large dipoles more than r²SCAN's do, so it probably exaggerates differences between layers. The slab's free faces can set its gap. The melt's height is fixed by an assumed volume for each oxide, which the added thickness mostly repeats.", "note": "This is one small glass. Its step scatters from glass to glass by 0.6 to 1.2 V, depending on the layer, so only the mean of many is a prediction. A state's shares are as the DFT code divides it among the atoms, and another division would give other shares.", "zero_of_the_shifts": "The blank only adds HfO₂ to HfO₂, which should shift nothing, yet its vacuum step lies 0.26 ± 0.05 V from that of the stack with no layer, for an unknown cause. So the zero of these shifts is unsure by about that much, and those from the blank were mostly more negative than the measured ones. This layer's mean shift is negative from the blank and positive from the stack with no layer, so the calculation doesn't show which way it moves a threshold.", "threshold_shift_of_all_cells_V": {"mean": -0.084, "standard_error": 0.071, "cells": 126, "mean_from_the_stack_with_no_layer": 0.177}, "r2SCAN": {"vacuum_step_hafnia_less_silica_eV": -1.194, "slab_gap_eV": 4.414, "highest_filled_state_shares": {"O": 0.95, "Si": 0.0, "Hf": 0.04, "Ge": 0.0, "Y": 0.0}, "lowest_empty_state_shares": {"O": 0.59, "Si": 0.03, "Hf": 0.17, "Ge": 0.17, "Y": 0.04}, "threshold_shift_V": 0.048, "largest_force_left_eV_per_angstrom": 0.084, "dopants": {"Ge": {"effective_coordination_number": 3.88, "oxygen_bond_angstrom": 1.749, "share_of_its_oxygens_on_Si": 0.24, "share_of_its_oxygens_on_Hf": 0.52}, "Y": {"effective_coordination_number": 4.94, "oxygen_bond_angstrom": 2.226, "share_of_its_oxygens_on_Si": 0.09, "share_of_its_oxygens_on_Hf": 0.64}}, "Si_O_Si_bridges": 45, "oxygens_on_one_Si": 6, "O_O_bonds": 0}, "structure_from_the_learned_potentials": {"cell_angstrom": [10.5, 10.5, 29.0], "elements": "O O O O O O O O O Si O O Si Si O Si Si Si O O O O O O O Si O O O O O Si O O O O O O O O O O Si Si Si O Si O O O Si O O O Si Si O O Si Si Si O Si O Si Si O O Si O Si Si O Hf O O Hf Hf Hf O O Hf Hf O O O O Hf O O O O Hf Hf Hf Hf Hf O O O O Hf Hf O O O Hf O Hf O O O Hf Hf O O Hf O O Hf O Hf O O O Hf Hf O O O O O O Hf O O O O O O O O O O Ge Ge O O O Ge O Y O O Ge O Ge O O O O Ge O O O Y O", "tags": "01101110110101000101001000100111001000011100110111111101000100000100111121112212122111121122111111222112222212221121222222121221111122122212111111111111111111111111111", "positions_angstrom": [[2.528, 2.356, 7.678], [2.86, 7.816, 10.838], [8.981, 0.654, 10.274], [9.384, 2.866, 5.405], [2.614, 3.496, 11.786], [0.558, 5.13, 11.958], [9.31, 2.146, 14.816], [5.701, 1.542, 8.063], [4.126, 1.972, 10.201], [1.617, 7.981, 9.803], [9.777, 0.232, 5.674], [0.468, 6.949, 10.222], [1.121, 2.605, 8.452], [9.602, 1.786, 13.284], [4.651, 5.591, 5.135], [5.046, 5.304, 8.289], [5.757, 1.38, 6.45], [9.734, 9.799, 9.719], [10.267, 6.33, 7.49], [6.735, 2.718, 16.008], [6.161, 8.542, 7.792], [0.676, 4.146, 8.295], [7.2, 7.089, 9.832], [8.3, 8.687, 6.123], [2.06, 7.514, 8.276], [2.782, 2.344, 6.059], [2.522, 0.871, 12.007], [6.246, 7.569, 5.35], [6.214, 5.723, 7.257], [8.968, 8.729, 10.634], [0.856, 9.456, 9.884], [10.073, 5.868, 10.974], [2.756, 3.814, 5.371], [6.211, 10.37, 5.976], [6.812, 2.191, 10.271], [10.495, 1.789, 7.61], [9.468, 9.701, 8.129], [2.093, 6.323, 5.966], [4.251, 1.66, 5.837], [5.428, 8.993, 10.203], [1.417, 2.098, 9.947], [10.429, 7.57, 14.922], [6.706, 8.83, 6.296], [8.045, 3.649, 5.991], [3.585, 7.556, 12.28], [4.458, 8.921, 12.6], [3.29, 5.213, 5.954], [6.917, 8.146, 12.243], [0.311, 2.728, 12.729], [4.775, 6.649, 9.138], [2.707, 2.098, 10.957], [5.441, 4.02, 9.162], [6.594, 0.15, 11.813], [8.871, 6.462, 11.867], [1.117, 7.121, 7.004], [7.682, 1.174, 11.145], [1.428, 1.684, 5.41], [7.371, 4.934, 5.163], [9.78, 4.975, 8.256], [1.344, 3.962, 12.674], [6.162, 5.963, 5.652], [6.855, 2.518, 6.015], [9.676, 9.382, 6.558], [8.59, 4.231, 7.431], [10.389, 1.69, 5.978], [5.892, 7.82, 9.197], [3.717, 4.89, 7.484], [0.492, 8.458, 6.313], [5.816, 9.243, 11.763], [9.322, 5.048, 9.797], [5.478, 2.422, 9.406], [7.975, 7.595, 11.168], [3.578, 9.096, 23.865], [6.852, 9.134, 17.81], [2.006, 5.842, 18.08], [4.531, 3.813, 13.922], [1.83, 2.696, 23.435], [1.83, 7.945, 23.432], [3.386, 4.061, 18.581], [7.081, 6.655, 23.801], [4.892, 5.52, 18.068], [3.579, 5.281, 22.334], [5.33, 7.944, 23.433], [4.502, 0.851, 15.589], [2.385, 7.126, 13.297], [6.012, 0.456, 17.863], [6.962, 5.278, 20.195], [0.083, 0.031, 22.334], [6.921, 7.758, 19.32], [10.375, 3.753, 16.566], [0.077, 3.846, 23.858], [5.328, 9.411, 22.045], [1.94, 1.491, 19.715], [5.243, 1.383, 19.708], [5.323, 6.607, 19.728], [0.115, 1.676, 16.459], [9.707, 8.514, 16.619], [0.082, 5.785, 20.153], [0.08, 6.657, 23.801], [3.581, 1.406, 23.807], [1.83, 4.16, 22.043], [9.264, 7.582, 19.714], [3.82, 6.974, 17.03], [8.832, 9.415, 22.041], [1.832, 1.433, 21.853], [8.833, 6.686, 21.847], [8.83, 2.694, 23.428], [0.08, 9.098, 23.859], [8.761, 1.19, 19.584], [7.077, 3.844, 23.854], [5.326, 1.432, 21.847], [7.081, 1.405, 23.798], [0.023, 4.722, 18.285], [1.915, 6.963, 19.804], [5.33, 6.683, 21.849], [2.954, 3.716, 16.592], [5.328, 2.694, 23.428], [8.829, 4.163, 22.04], [8.835, 1.435, 21.845], [0.079, 5.28, 22.333], [1.832, 6.682, 21.85], [7.08, 0.028, 22.332], [1.78, 1.115, 17.73], [3.58, 3.847, 23.86], [9.836, 6.85, 17.904], [7.079, 5.28, 22.333], [3.58, 0.029, 22.338], [0.113, 0.632, 20.185], [3.651, 2.72, 20.088], [0.532, 8.364, 19.922], [3.54, 5.459, 20.265], [6.985, 2.554, 19.579], [1.832, 9.409, 22.041], [8.831, 7.947, 23.429], [7.048, 0.145, 20.21], [3.579, 6.655, 23.805], [0.08, 1.405, 23.804], [5.327, 4.161, 22.038], [3.567, 0.207, 20.109], [7.08, 9.096, 23.858], [9.105, 1.384, 17.669], [1.693, 1.518, 14.877], [4.661, 6.311, 12.442], [8.173, 4.823, 17.71], [1.509, 0.591, 13.395], [5.526, 1.72, 16.628], [8.874, 9.252, 18.551], [6.926, 5.38, 14.321], [3.682, 7.749, 19.071], [7.75, 4.056, 19.202], [4.088, 5.904, 15.235], [2.725, 10.393, 16.184], [7.857, 8.762, 16.174], [2.127, 9.587, 14.058], [1.537, 7.981, 14.541], [0.272, 10.107, 16.215], [3.228, 4.237, 15.023], [2.382, 8.088, 16.12], [8.284, 1.992, 12.404], [10.296, 0.314, 13.073], [1.748, 4.464, 14.148], [5.302, 5.436, 13.857], [5.21, 8.28, 16.955], [4.752, 2.547, 18.001], [1.459, 3.421, 19.004], [8.208, 4.071, 15.622], [9.372, 3.384, 19.503]]}, "structure_after_r2SCAN": {"cell_angstrom": [10.5, 10.5, 29.0], "elements": "O O O O O O O O O Si O O Si Si O Si Si Si O O O O O O O Si O O O O O Si O O O O O O O O O O Si Si Si O Si O O O Si O O O Si Si O O Si Si Si O Si O Si Si O O Si O Si Si O Hf O O Hf Hf Hf O O Hf Hf O O O O Hf O O O O Hf Hf Hf Hf Hf O O O O Hf Hf O O O Hf O Hf O O O Hf Hf O O Hf O O Hf O Hf O O O Hf Hf O O O O O O Hf O O O O O O O O O O Ge Ge O O O Ge O Y O O Ge O Ge O O O O Ge O O O Y O", "tags": "01101110110101000101001000100111001000011100110111111101000100000100111121112212122111121122111111222112222212221121222222121221111122122212111111111111111111111111111", "positions_angstrom": [[2.528, 2.356, 7.678], [2.891, 7.9, 10.819], [9.038, 0.71, 10.259], [9.384, 2.866, 5.405], [2.657, 3.573, 11.737], [0.554, 5.163, 11.974], [9.381, 2.298, 14.825], [5.701, 1.542, 8.063], [4.156, 1.983, 10.204], [1.637, 8.017, 9.796], [9.777, 0.232, 5.674], [0.5, 6.984, 10.238], [1.121, 2.605, 8.452], [9.652, 1.886, 13.302], [4.651, 5.591, 5.135], [5.046, 5.304, 8.289], [5.757, 1.38, 6.45], [9.761, 9.837, 9.712], [10.267, 6.33, 7.49], [6.815, 2.894, 15.972], [6.161, 8.542, 7.792], [0.676, 4.146, 8.295], [7.24, 7.13, 9.834], [8.3, 8.687, 6.123], [2.06, 7.514, 8.276], [2.782, 2.344, 6.059], [2.552, 0.952, 12.03], [6.246, 7.569, 5.35], [6.214, 5.723, 7.257], [8.997, 8.787, 10.648], [0.878, 9.49, 9.856], [10.091, 5.904, 10.973], [2.756, 3.814, 5.371], [6.211, 10.37, 5.976], [6.852, 2.224, 10.252], [10.495, 1.789, 7.61], [9.468, 9.701, 8.129], [2.093, 6.323, 5.966], [4.251, 1.66, 5.837], [5.477, 9.026, 10.203], [1.436, 2.118, 9.95], [10.562, 7.679, 15.017], [6.706, 8.83, 6.296], [8.045, 3.649, 5.991], [3.626, 7.668, 12.263], [4.499, 9.033, 12.586], [3.29, 5.213, 5.954], [6.954, 8.203, 12.247], [0.405, 2.781, 12.753], [4.804, 6.65, 9.152], [2.736, 2.148, 10.951], [5.449, 4.023, 9.156], [6.674, 0.204, 11.806], [8.891, 6.506, 11.86], [1.117, 7.121, 7.004], [7.748, 1.238, 11.139], [1.428, 1.684, 5.41], [7.371, 4.934, 5.163], [9.78, 4.975, 8.256], [1.418, 4.036, 12.668], [6.162, 5.963, 5.652], [6.855, 2.518, 6.015], [9.676, 9.382, 6.558], [8.59, 4.231, 7.431], [10.389, 1.69, 5.978], [5.916, 7.831, 9.207], [3.717, 4.89, 7.484], [0.492, 8.458, 6.313], [5.87, 9.312, 11.758], [9.343, 5.073, 9.8], [5.501, 2.429, 9.404], [8.007, 7.648, 11.171], [3.725, 9.374, 23.875], [6.996, 9.398, 17.846], [2.143, 6.071, 18.088], [4.612, 3.972, 13.904], [1.976, 2.973, 23.445], [1.977, 8.222, 23.443], [3.514, 4.307, 18.594], [7.228, 6.933, 23.812], [5.036, 5.741, 18.094], [3.725, 5.558, 22.344], [5.476, 8.221, 23.444], [4.534, 1.08, 15.617], [2.436, 7.272, 13.3], [6.093, 0.691, 17.871], [7.123, 5.556, 20.192], [0.23, 0.309, 22.344], [7.039, 8.037, 19.371], [10.481, 3.938, 16.593], [0.224, 4.124, 23.868], [5.475, 9.689, 22.055], [2.068, 1.746, 19.724], [5.372, 1.648, 19.709], [5.458, 6.874, 19.737], [0.22, 1.885, 16.478], [9.807, 8.72, 16.647], [0.227, 6.019, 20.165], [0.227, 6.934, 23.811], [3.728, 1.684, 23.817], [1.977, 4.438, 22.053], [9.399, 7.805, 19.744], [3.998, 7.17, 17.019], [8.979, 9.692, 22.051], [1.978, 1.711, 21.863], [8.98, 6.963, 21.857], [8.976, 2.971, 23.438], [0.227, 9.376, 23.869], [8.891, 1.491, 19.612], [7.224, 4.122, 23.864], [5.473, 1.71, 21.857], [7.228, 1.682, 23.808], [0.174, 4.965, 18.275], [2.056, 7.205, 19.809], [5.476, 6.96, 21.86], [3.045, 3.961, 16.603], [5.475, 2.972, 23.438], [8.976, 4.441, 22.05], [8.982, 1.713, 21.855], [0.226, 5.557, 22.343], [1.979, 6.96, 21.86], [7.227, 0.306, 22.342], [1.879, 1.35, 17.743], [3.726, 4.125, 23.871], [9.958, 7.048, 17.931], [7.225, 5.558, 22.343], [3.726, 0.307, 22.349], [0.244, 0.906, 20.198], [3.786, 2.986, 20.106], [0.664, 8.594, 19.95], [3.673, 5.724, 20.278], [7.096, 2.836, 19.593], [1.979, 9.686, 22.051], [8.978, 8.224, 23.44], [7.193, 0.416, 20.202], [3.726, 6.933, 23.815], [0.227, 1.683, 23.815], [5.474, 4.439, 22.049], [3.704, 0.47, 20.113], [7.227, 9.374, 23.868], [9.21, 1.593, 17.69], [1.763, 1.671, 14.892], [4.706, 6.429, 12.399], [8.239, 5.05, 17.646], [1.552, 0.719, 13.431], [5.592, 1.937, 16.625], [9.017, 9.444, 18.558], [7.022, 5.523, 14.251], [3.815, 7.986, 19.065], [7.856, 4.328, 19.164], [4.214, 6.089, 15.203], [2.794, 10.574, 16.222], [7.974, 9.041, 16.192], [2.197, 9.736, 14.097], [1.645, 8.127, 14.58], [0.392, 10.292, 16.255], [3.329, 4.423, 15.015], [2.538, 8.261, 16.128], [8.356, 2.083, 12.382], [10.336, 0.406, 13.135], [1.848, 4.579, 14.119], [5.392, 5.586, 13.812], [5.39, 8.462, 16.996], [4.868, 2.799, 18.001], [1.585, 3.66, 19.03], [8.288, 4.244, 15.589], [9.48, 3.655, 19.474]]}, "run_times": ["melt and quench of 2 cells with the learned potential PET-MAD, 64 runs (167 atoms): 2,322 to 6,673 s each on 4 vCPUs (AMD EPYC, Intel Xeon).", "r²SCAN relaxation, 127 runs (167 atoms): 107 to 737 s each on 16 vCPUs (AMD EPYC, Intel Xeon).", "HSE06 single point, 4 runs (167 atoms): 471 to 529 s each on 16 vCPUs (AMD EPYC)."]}